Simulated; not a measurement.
{"formula": "YPS4", "space_group": "I4_1/acd", "property": "point defect", "of": {"defect": "interstitial H"}, "method": {"name": "HSE06 supercell at one k-point, with the atoms held where r²SCAN left them after a search in PBEsol, and corrected for its size", "program": "VASP 6.6.1, with our DFT code for the band gap and the permittivities, and pydefect 0.10.1 for the correction", "known_error": "Hydrogen's levels were 0.09 eV from measured ones on average in eight semiconductors, though in wide gaps it came out deep where a shallow state is also seen."}, "notes": ["Charges from +1 to −1 were calculated, in a supercell of 48 atoms whose images lie 10.7 Å apart. There, at one mean-value k-point, away from Γ, VASP relaxed twelve defect structures with PBEsol, and then, with r²SCAN, the best at each charge that the defect held. A relaxation stops, often at its first step in the second functional, once it is predicted to gain under 4 meV more in the first or 8 meV in the second, and that gain is counted. One that runs out of steps may have up to 50 meV left. The size correction (after Kumagai and Oba) uses a static permittivity of 10.3 to 11.8 by axis.", "Only its likeliest places were calculated, so a lower one may have been missed. Only the nearest neighbours are listed, so longer bonds may be left out.", "The remaining notes are on the crystal's structure and ground state.", "The gap in r²SCAN is typically 20 to 30% too narrow, by our tests."], "caution": "Some of these results are doubtful; see the notes after them.", "values": {"host_band_gap_eV": 3.21, "stable_charges": [1, -1], "transition_levels": [{"charges": "+1/-1", "above_valence_band_eV": 2.19, "below_conduction_band_eV": 1.02}]}, "structure": {"origin_choice": 2, "cell": {"a": 10.74, "c": 19.095}, "sites": [["Y", "8a", 0, 0.25, 0.375], ["Y", "8b", 0, 0.25, 0.125], ["P", "16e", 0.0377, 0, 0.25], ["S", "32g", 0.0661, 0.0043, 0.8391], ["S", "32g", 0.0882, 0.1133, 0.0034]], "relaxed_in": "r²SCAN", "starting_structure": "a measured one from the Crystallography Open Database"}, "ground_state": {"method": "r²SCAN", "program": "our DFT code", "energy_above_hull_meV_per_atom": 0, "magnetic_order": "none"}, "notes_on_the_results": {"notes": ["VASP then ran HSE06 on three of the defect's structures and on the perfect cell, with the atoms held. Those are the states that were stable in r²SCAN or might become so, and the hybrid hasn't tested any other charge. The valence-band top is the perfect cell's highest level, moved by r²SCAN's step from its k-point to the true top, and the gap of 3.2 eV is HSE06's by our DFT code.", "As the Fermi level rises through the gap, the defect's charge goes from +1 to −1. (+1/−1) lies 2.19 eV above the valence-band top and 1.02 eV below the conduction-band bottom. It takes more than one electron at once (negative U), and there the charge 0 lies 0.28 eV higher.", "Counting from the valence-band top, the study from r²SCAN's energies, in the same gap, has (+1/−1) at 2.18 eV.", "At a charge of +1, it has 1 S at 1.40 Å. At a charge of −1, it has 1 P at 1.38 Å.", "HSE06 often makes so wide a gap too narrow, by a few tenths of an eV or, in the widest, by over 2 eV, so levels may lie further from one edge or both than is given, and one just inside the true gap may be missed.", "The remaining notes are on the crystal's structure and ground state.", "Only estimates put some other structures of this formula higher, so one may still be lower. They rest on stored DFT results in our DFT code's r²SCAN+rVV10, shifted by a fit to the scale of our DFT code's r²SCAN. Only the shift depends on structures that a learned potential relaxed."]}, "run_times": {"this_property": ["Our DFT code, r²SCAN single point (48 atoms, 16 k-points): 24 s on 4 vCPUs (Intel Xeon).", "Our DFT code, HSE06 single point with band energies (48 atoms, 2×2×2 k-mesh, bands at 2 k-points): 3.5 min on 32 vCPUs (Intel Xeon).", "Our DFT code, r²SCAN single point with band energies (48 atoms, 16 k-points, bands at 4 k-points): 15 s on 16 vCPUs (Intel Xeon).", "Our DFT code, r²SCAN DFPT Γ-point phonons, permittivity and Born charges with their ground state (48 atoms, 16 k-points, further k-points of its own for the field's response): 2.5 min on 16 vCPUs (AMD EPYC).", "pydefect, finite-size charge corrections, 14 runs: 2 to 3 s each on 4 vCPUs, summing to 36 s.", "Its runs, timed or not, include those on the perfect crystal, and the semilocal search for the defect's structures."]}}